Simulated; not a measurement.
{"formula": "AlPSe3S", "space_group": "P1", "property": "dielectric response", "method": {"name": "r²SCAN perturbation theory for the field, and r²SCAN+rVV10 finite displacements for the vibrations, at 0 K", "program": "dft", "known_error": "In our tests against measurements, in r²SCAN, electronic permittivities of main-group and closed-shell compounds were typically 4% too high (65 crystals), and static ones under 20 were 4% off (85, mostly measured at room temperature)."}, "notes": ["The indices and the reflectance, at normal incidence, hold well below the gap and above the vibrations, and the polarisability is by Clausius and Mossotti's relation. A single permittivity is a mean over directions, and the single index and the reflectance follow from the mean electronic permittivity. The principal indices are listed lowest first, and the birefringence is their spread.", "Tensors have x along a and y in the plane of a and b, and a Born tensor is that of the atom at its site's listed position, with a row for each direction of the field. An element's sites are numbered in the structure's order.", "The listed frequencies are harmonic, at Γ and transverse, with each degenerate set given once. Stability away from Γ wasn't calculated.", "The static permittivity is for a cell that keeps its shape, so it leaves out any part from a piezoelectric strain.", "The remaining notes are on the crystal's structure and ground state.", "The gap in r²SCAN+rVV10 is typically 20 to 30% too narrow, by our tests."], "values": {"static_permittivity": 8.05, "electronic_permittivity": 5.8, "ionic_permittivity": 2.25, "refractive_index": 2.41, "principal_refractive_indices": [2.368, 2.409, 2.445], "birefringence": 0.077, "reflectance_below_the_gap": 0.171, "electronic_polarisability_Å3_per_formula_unit": 22.0, "static_permittivity_tensor": [[7.81, -0.12, -0.1], [-0.12, 7.65, -0.12], [-0.1, -0.12, 8.68]], "electronic_permittivity_tensor": [[5.78, -0.07, -0.01], [-0.07, 5.68, -0.12], [-0.01, -0.12, 5.93]], "born_charges_e": [{"site": "Al", "mean": 2.65, "tensor": [[2.66, -0.95, 0.01], [1.02, 2.65, 0.07], [-0.01, -0.03, 2.64]]}, {"site": "P", "mean": 2.66, "tensor": [[2.61, 0.76, -0.01], [-0.78, 2.61, -0.03], [-0.11, 0, 2.77]]}, {"site": "Se1", "mean": -1.27, "tensor": [[-0.9, 0.08, 0.07], [0, -1.61, -0.51], [0.01, -0.5, -1.3]]}, {"site": "Se2", "mean": -1.24, "tensor": [[-1.66, 0.09, 0.46], [-0.03, -0.77, -0.05], [0.52, -0.1, -1.29]]}, {"site": "Se3", "mean": -1.19, "tensor": [[-0.7, 0.12, 0.22], [-0.08, -1.7, 0.58], [0.36, 0.64, -1.16]]}, {"site": "S", "mean": -1.61, "tensor": [[-2.0, -0.09, -0.75], [-0.13, -1.17, -0.06], [-0.77, 0, -1.66]]}], "infrared_active_frequencies_cm-1": [67, 80, 112, 149, 161, 171, 181, 223, 268, 310, 363, 403, 420, 440, 510], "permittivity_that_each_adds": [0.19, 0.18, 0.06, 0.16, 0.05, 0.09, 0.02, 0.02, 0.05, 0.43, 0.38, 0.2, 0.18, 0.15, 0.11], "other_optical_frequencies_cm-1": [], "highest_polar_longitudinal_frequency_cm-1": 529}, "structure": {"cell": {"a": 5.7, "b": 5.774, "c": 6.051, "alpha": 61.62, "beta": 62.75, "gamma": 89.98}, "sites": [["Al", "1a", 0, 0, 0], ["P", "1a", 0.7588, 0.2481, 0.5092], ["Se", "1a", 0.1212, 0.1493, 0.2516], ["Se", "1a", 0.4078, 0.8826, 0.7619], ["Se", "1a", 0.6384, 0.5944, 0.2527], ["S", "1a", 0.8559, 0.345, 0.7494]], "relaxed_in": "r²SCAN+rVV10", "starting_structure": "a calculated one from the Open Quantum Materials Database"}, "ground_state": {"method": "r²SCAN+rVV10", "program": "dft", "energy_above_hull_meV_per_atom": 10, "magnetic_order": "none"}, "notes_on_the_results": {"notes": ["Of the 2.25 that the ions add to the mean permittivity, 0.43 comes from the vibration at 310 cm⁻¹ (kinetic energy 63% Al and 24% Se), 0.38 from that at 363 cm⁻¹ (71% Al and 19% Se) and 0.20 from that at 403 cm⁻¹ (35% Al, 35% P and 22% S). The lowest vibration that adds 0.1 or more is at 67 cm⁻¹ (91% Se), and adds 0.19. The polar vibrations' mean frequency, weighted by what each adds and taken over inverse squares, is 151 cm⁻¹.", "The lowest optical vibration's kinetic energy is 91% Se, and the highest one's 57% P and 38% S."]}, "run_times": {"this_property": ["r²SCAN+rVV10 finite-difference Γ-point phonons with their ground state (6 atoms, 5×5×5 k-mesh): 57 s on 16 vCPUs (AMD EPYC).", "r²SCAN DFPT permittivity and Born charges with their ground state (6 atoms, 5×5×5 k-mesh, further k-points of its own for the field's response): 12 s on 16 vCPUs (AMD EPYC).", "Together these used 18 vCPU-minutes."]}}